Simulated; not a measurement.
{"formula": "CuAlO2", "space_group": "R-3m", "property": "orbital make-up of the electronic states", "method": {"name": "r²SCAN, with Löwdin's projections of the states", "program": "our DFT code", "known_error": "In our tests on 61 crystals, our DFT code and VASP agreed within 0.05 eV on a centre and 1 point on a share nine times in ten, but another choice of orbitals often changes a share by 10 to 60% of itself, and typically moves a centre by 0.1 eV, or by 0.3 for an early metal's d and 0.7 for a metal's p."}, "notes": ["Our DFT code projects the states on free atoms' orbitals, made orthogonal by Löwdin's method, and our own script averages over energy, so counts and shares are approximate.", "A shell's centre is the mean energy of the middle 80% of its filled states, over all its element's atoms, and its marks are the means around their 10% and 90% points. Its count includes its share of the bonds, so a formally empty shell has one too.", "What a shell has below the lowest energy that is counted, as in the 2s bands of N, O and F, is left out, so its count can be short.", "Energies are from the valence-band top, and states are counted down to −12 eV. A shell may have gaps between its marks, so its centre is a mean and needn't be a level. Weight in a distant band can pull a mark far out, and the centre too.", "The shares of the highest filled and the lowest empty state are means over any states that are degenerate with them. Those within 0.3 eV can differ, since a flatter band nearby can outweigh that state.", "The remaining notes are on the crystal's structure and ground state.", "r²SCAN puts Cu's and Ag's filled d levels too high, so such a compound's gap is typically 0.8 to 1.5 eV too narrow, and can close."], "caution": "Some of these results are doubtful; see the notes after them.", "structure": {"cell": {"a": 2.845, "c": 16.943}, "sites": [["Cu", "3a", 0, 0, 0], ["Al", "3b", 0, 0, 0.5], ["O", "6c", 0, 0, 0.1098]], "relaxed_in": "r²SCAN", "starting_structure": "a calculated one from the Materials Project"}, "values": {"filled_shells": {"Cu 3d": {"electrons_per_atom": 9.6, "centre_eV": -1.71, "lower_mark_eV": -3.6, "upper_mark_eV": -0.8}, "Al 3p": {"electrons_per_atom": 0.7, "centre_eV": -5.98, "lower_mark_eV": -7.6, "upper_mark_eV": -3.2}, "O 2p": {"electrons_per_atom": 5.2, "centre_eV": -5.15, "lower_mark_eV": -7.7, "upper_mark_eV": -2.8}}, "shares_within_0.3_eV_of_the_valence_band_top_percent": {"Cu 3d": 75, "O 2p": 15, "the rest": 10}, "shares_within_0.3_eV_of_the_conduction_band_bottom_percent": {"Cu 3d": 31, "O 2p": 13, "Al 3p": 1, "the rest": 56}, "shares_of_the_highest_filled_state_percent": {"Cu 3d": 73, "O 2p": 18, "the rest": 9}, "shares_of_the_lowest_empty_state_percent": {"Cu 3d": 33, "O 2p": 9, "the rest": 58}}, "ground_state": {"method": "r²SCAN", "program": "our DFT code", "energy_above_hull_meV_per_atom": 0, "magnetic_order": "none"}, "notes_on_the_results": {"notes": ["The rest of the states lies in shells that aren't named, such as most elements' outer s, or in no orbital, as between the atoms. At the conduction-band bottom it is so large that the named shells are a poor description. Most metals' empty p shells aren't projected on, so their neighbours' counts and shares take in part of that weight."]}, "run_times": {"this_property": ["Our DFT code, r²SCAN single point with density of states (4 atoms, 10×10×10 k-mesh, 23×23×23 k-mesh for the density of states): 17 s on 4 vCPUs (Intel Xeon)."]}}